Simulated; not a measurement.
{"formula": "Na2GaRhO4", "space_group": "P2/m", "property": "spin–orbit splittings at the band edges", "method": {"name": "r²SCAN with spin–orbit coupling", "program": "dft", "known_error": "In our tests on 11 semiconductors with no atom heavier than tellurium, r²SCAN's split-off energies were typically 5% under the measured ones (in Carrier and Wei, arXiv:cond-mat/0403409), while its gaps are usually too narrow, and its spin splittings have had only one test against measurement (Sakano et al., arXiv:1205.3005)."}, "notes": ["The bands, and so the gap, were made self-consistent with spin–orbit coupling, with no atom moved.", "The crystal has an inversion, which with time reversal keeps every level twofold, so no band's spins are split.", "Coordinates of k are in the reciprocal axes of the conventional cell.", "The remaining notes are on the crystal's structure and ground state.", "In our tests on compounds of Rh, Ir, Pd, Pt or Au with oxygen or a halogen, the gap in r²SCAN was typically 30 to 50% narrower than HSE06's, which may itself be too wide."], "values": {"r²SCAN_gap_without_the_coupling_eV": 1.85, "r²SCAN_gap_with_the_coupling_eV": 1.85, "valence_top_at": "zone-boundary point k = (0.5, 0, −0.5)", "conduction_bottom_at": "zone-boundary point k = (0.5, 0, −0.5)", "valence_spin_splitting_meV": 0, "valence_spin_splitting_coefficient_α_eV_Å": 0, "conduction_spin_splitting_meV": 0, "conduction_spin_splitting_coefficient_α_eV_Å": 0}, "structure": {"cell": {"a": 5.274, "b": 3.042, "c": 5.51, "beta": 108.42}, "sites": [["Na", "1a", 0, 0, 0], ["Na", "1e", 0.5, 0.5, 0], ["Ga", "1f", 0, 0.5, 0.5], ["Rh", "1g", 0.5, 0, 0.5], ["O", "2m", 0.227, 0, 0.7015], ["O", "2n", 0.258, 0.5, 0.3018]], "relaxed_in": "r²SCAN", "starting_structure": "a calculated one from the Alexandria database"}, "ground_state": {"method": "r²SCAN", "program": "dft", "energy_above_hull_meV_per_atom": 2, "magnetic_order": "none"}, "notes_on_the_results": {"notes": ["Without the coupling, neither edge is a threefold level that lies clear of the other bands, so no split-off energy is given."]}, "run_times": {"this_property": ["r²SCAN+SOC single point with band energies (8 atoms, 120 k-points, with a search for the band edges over many further k-points): 10 s on 16 vCPUs (Intel Xeon)."]}}